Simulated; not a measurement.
{"formula": "Nb3TeCl7", "space_group": "P-3m1", "property": "one free layer's structure and bands, and the energy to peel it off the crystal", "method": {"name": "r²SCAN+rVV10, with HSE06 for the gap that is marked so", "program": "dft", "known_error": "In our tests its exfoliation energies lay within the wide scatter of measurements for three crystals and 35% under the one measurement for a fourth, the gaps of 11 monolayers were on average a fifth narrower than tunnelling spectra give on a substrate (which itself narrows them), and the ionisation energies of three dichalcogenides were within 0.15 eV of the usual values on a substrate, so that with the narrow gaps their affinities came out 0.4 to 0.6 eV too large, while wide-gap BN's ionisation energy was 1.5 eV too small. Those tests were all without HSE06."}, "notes": ["The layer is polar, so its ionisation energies and affinities are for its lower face and then its upper one, by the heights in its structure.", "The layer's other figures leave out spin–orbit coupling.", "The shortest contact between the crystal's layers is Cl–Cl.", "The layer was relaxed with about 14 Å of vacuum between its images, keeping its symmetry, and wasn't tested for distortions or unstable vibrations. Its cell is converged to about 0.3% by its stress, with any steps made between relaxations in fixed cells.", "The space group and the ground state are the bulk crystal's, as are the sizes of the errors in the later notes, though their warnings about the method hold for the layer too."], "caution": "Some of these results are doubtful; see the notes after them.", "structure": {"free_layer": {"layer_group_in_its_standard_setting": "p3m1", "cell": {"a": 6.892, "b": 6.892, "gamma": 120.0}, "columns": ["element", "x", "y", "height_Å"], "atoms": [["Nb", 0.2795, 0.1398, -0.278], ["Nb", 0.8602, 0.1398, -0.278], ["Nb", 0.8602, 0.7205, -0.278], ["Te", 0.0, 0.0, 1.855], ["Cl", 0.1655, 0.3311, -1.855], ["Cl", 0.1655, 0.8345, -1.855], ["Cl", 0.6689, 0.8345, -1.855], ["Cl", 0.6667, 0.3333, -1.647], ["Cl", 0.0007, 0.5004, 1.002], ["Cl", 0.4996, 0.5004, 1.002], ["Cl", 0.4996, 0.9993, 1.002]], "relaxed_in": "r²SCAN+rVV10"}, "bulk_crystal": {"cell": {"a": 6.892, "c": 12.646}, "sites": [["Nb", "6i", 0.473, 0.527, 0.2399], ["Te", "2d", "1/3", "2/3", 0.4087], ["Cl", "2d", "1/3", "2/3", 0.8684], ["Cl", "6i", 0.1655, 0.8345, 0.6592], ["Cl", "6i", 0.1677, 0.8323, 0.1154]], "relaxed_in": "r²SCAN+rVV10", "starting_structure": "a calculated one from the Materials Project"}}, "values": {"exfoliation_energy_meV_per_Å2": 15.2, "exfoliation_energy_meV_per_atom": 57, "layer_band_gap_eV": 0.98, "layer_gap_is_direct": true, "layer_valence_top_at": "M", "layer_conduction_bottom_at": "M", "layer_band_gap_hse06_eV": 1.67, "layer_band_gap_with_spin_orbit_eV": 0.98, "layer_ionisation_energy_eV": [5.42, 5.69], "layer_electron_affinity_eV": [4.44, 4.71], "layer_step_in_vacuum_level_eV": 0.27, "layer_magnetic_order": "none", "layer_thickness_between_outermost_nuclei_Å": 3.71, "layer_strain_when_freed_percent": 0.0, "layer_spacing_in_the_crystal_Å": 6.32, "shortest_contact_between_layers_Å": 3.54}, "ground_state": {"method": "r²SCAN+rVV10", "program": "dft", "energy_above_hull_meV_per_atom": 0, "magnetic_order": "none"}, "notes_on_the_results": {"notes": ["Where the edges lie is less sure than the gap, since other valleys may come close.", "In HSE06, by the DFT code, at the same positions and without spin–orbit coupling or a dipole correction, the layer's gap is 1.67 eV, direct or nearly so. The crystal's gap in HSE06 is 1.57 eV.", "In the DFT code's r²SCAN+rVV10, with no dipole correction, the layer's gap is 0.98 eV with spin–orbit coupling and 0.98 eV without.", "The remaining notes are on the crystal's structure and ground state.", "At its size, the gap in r²SCAN+rVV10 is typically 20 to 40% too narrow, by our tests, and can be under half the real one."]}, "run_times": {"this_property": ["r²SCAN+rVV10 single point, 10 runs (22 atoms, 75 k-points): 9 to 18 s each on 16 vCPUs (AMD EPYC), summing to 2.0 min.", "r²SCAN+rVV10 single point, 2 runs (11 atoms, cell with vacuum): 13 s (25 k-points) and 17 s (16 k-points) on 4 vCPUs.", "r²SCAN+rVV10 relaxation in a fixed cell, 2 runs (11 atoms, 25 k-points, cell with vacuum): 10 s (4 steps) and 11 s (5 steps) on 16 vCPUs (AMD EPYC).", "r²SCAN+rVV10 single point with band energies, 2 runs (11 atoms, 16 k-points, cell with vacuum): 13 s (bands at 29 k-points) and 16 s (bands at 48 k-points) on 16 vCPUs (AMD EPYC).", "HSE06 single point with band energies (11 atoms, 36 k-points, bands at 1 k-point, cell with vacuum): 23 s on 32 vCPUs (AMD EPYC).", "HSE06 single point (22 atoms, 36 k-points): 26 s on 16 vCPUs (AMD EPYC).", "r²SCAN+rVV10 single point with band energies, 2 runs (11 atoms, 16 k-points, cell with vacuum): 11 s (bands at 29 k-points) and 17 s (bands at 48 k-points) on 16 vCPUs (AMD EPYC).", "r²SCAN+rVV10 single point (11 atoms, 36 k-points, cell with vacuum): 21 s on 4 vCPUs (AMD EPYC).", "r²SCAN+rVV10+SOC single point with band energies (11 atoms, 36 k-points, bands at 7 k-points, cell with vacuum): 18 s on 16 vCPUs (AMD EPYC).", "Together these used 81 vCPU-minutes."]}}